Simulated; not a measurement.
{"formula": "Ni2SbTe2", "space_group": "P6_3/mmc", "property": "phonon spectrum", "method": {"name": "harmonic phonons by finite displacements in r²SCAN+rVV10", "program": "The DFT code for the forces and phonopy 4.13 for the interpolation, with our own scripts for the force constants and sums", "known_error": "In our tests on crystals that r²SCAN makes metals without moments, the entropy at 298 K was typically 2% from the measured one and at worst 13% too low (13 crystals), the highest optical frequency at Γ, without any longitudinal shift, typically 4% and at worst 14% (14), and the zone's boundary wasn't tested."}, "notes": ["The force constants are from frozen waves at 8 distinct wavevectors, on a superlattice that is at least 15 Å across. The softest waves were calculated again with more k-points.", "The electrons are smeared by 0.15 eV, which weakens any anomaly that comes from the Fermi surface.", "The sums over the modes are given whether or not the crystal survives to each temperature, and leave out anharmonicity, thermal expansion and the electrons' part.", "The k-points can move a metal's low modes far: in our tests a denser mesh raised one by half in one metal, and made a large imaginary one real in another.", "An instability that the Fermi surface causes between the calculated wavevectors could be missed, as could a weak one to a uniform strain.", "The Debye temperature is that of a Debye spectrum with the same mean frequency, and can lie far from the usual one, which rests on the sound waves.", "The dispersion's lines are in the reciprocal axes of the conventional cell, and run from Γ up to the wave that doubles the primitive cell. A point with * is interpolated, which is least sure for the lowest branches, and can make a real mode imaginary.", "The values leave out spin–orbit coupling."], "structure": {"cell": {"a": 3.889, "c": 15.902}, "sites": [["Ni", "4e", 0, 0, 0.1675], ["Sb", "2c", "1/3", "2/3", 0.25], ["Te", "4f", "1/3", "2/3", 0.5914]], "relaxed_in": "r²SCAN+rVV10", "starting_structure": "a measured one from the Crystallography Open Database"}, "values": {"has_imaginary_modes": false, "highest_frequency_cm-1": 230, "optical_frequencies_at_gamma_cm-1": [24, 24, 34, 61, 61, 67, 67, 106, 114, 118, 118, 120, 120, 147, 148, 195, 195, 195, 198, 198, 199, 221, 221, 221, 223, 223, 225], "frequencies_at_zone_boundary_cm-1": {"A": [16, 16, 16, 16, 23, 23, 65, 65, 65, 65, 111, 111, 120, 120, 120, 120, 148, 148, 196, 196, 196, 196, 197, 197, 222, 222, 222, 222, 224, 224], "M": [71, 74, 76, 80, 80, 86, 94, 100, 104, 105, 121, 121, 125, 128, 128, 132, 160, 163, 185, 186, 199, 200, 214, 216, 217, 219, 219, 221, 229, 229], "L": [72, 72, 78, 78, 83, 83, 97, 97, 104, 104, 121, 121, 126, 126, 132, 132, 161, 161, 186, 186, 200, 200, 215, 215, 218, 218, 220, 220, 229, 229]}, "dispersion_cm-1": {"(ζ, 0, 0)": {"ζ = 0": [0, 0, 0, 24, 24, 34, 61, 61, 67, 67, 106, 114, 118, 118, 120, 120, 147, 148, 195, 195, 195, 198, 198, 199, 221, 221, 221, 223, 223, 225], "ζ = 1/4": [43, 50, 51, 58, 68, 74, 79, 89, 94, 101, 107, 110, 124, 125, 137, 139, 142, 143, 184, 185, 196, 198, 207, 208, 216, 216, 219, 220, 230, 230], "ζ = 1/2": [71, 74, 76, 80, 80, 86, 94, 100, 104, 105, 121, 121, 125, 128, 128, 132, 160, 163, 185, 186, 199, 200, 214, 216, 217, 219, 219, 221, 229, 229]}, "(ζ, ζ, 0)": {"ζ = 0": [0, 0, 0, 24, 24, 34, 61, 61, 67, 67, 106, 114, 118, 118, 120, 120, 147, 148, 195, 195, 195, 198, 198, 199, 221, 221, 221, 223, 223, 225], "ζ = 1/3*": [91, 91, 99, 99, 101, 101, 104, 104, 106, 111, 113, 113, 124, 124, 139, 139, 154, 157, 184, 184, 206, 206, 210, 210, 214, 214, 217, 217, 227, 230], "ζ = 1/2": [71, 74, 76, 80, 80, 86, 94, 100, 104, 105, 121, 121, 125, 128, 128, 132, 160, 163, 185, 186, 199, 200, 214, 216, 217, 219, 219, 221, 229, 229]}, "(0, 0, ζ)": {"ζ = 0": [0, 0, 0, 24, 24, 34, 61, 61, 67, 67, 106, 114, 118, 118, 120, 120, 147, 148, 195, 195, 195, 198, 198, 199, 221, 221, 221, 223, 223, 225], "ζ = 1/4*": [9, 9, 12, 22, 22, 31, 63, 63, 66, 66, 107, 113, 119, 119, 120, 120, 148, 148, 195, 195, 195, 197, 197, 198, 221, 221, 222, 223, 223, 225], "ζ = 1/2": [16, 16, 16, 16, 23, 23, 65, 65, 65, 65, 111, 111, 120, 120, 120, 120, 148, 148, 196, 196, 196, 196, 197, 197, 222, 222, 222, 222, 224, 224]}}, "density_of_states": {"bin_width_cm-1": 20, "percent_of_modes": [0, 2, 3, 9, 14, 11, 15, 6, 0, 11, 20, 9]}, "mean_frequency_cm-1": 146, "mean_frequency_by_element_cm-1": {"Ni": 186, "Sb": 129, "Te": 113}, "debye_temperature_of_the_mean_frequency_K": 280, "widest_gap_cm-1": 19, "branch_groups": [{"branches": 18, "range_cm-1": [0, 163], "kinetic_energy_percent": {"Te": 57, "Sb": 29, "Ni": 13}}, {"branches": 12, "range_cm-1": [182, 230], "kinetic_energy_percent": {"Ni": 80, "Te": 14}}], "zero_point_energy_meV_per_atom": 27.1, "vibrational_free_energy_meV_per_atom": {"50 K": 26, "100 K": 22, "200 K": 0, "298 K": -33, "600 K": -177, "1000 K": -429}, "vibrational_entropy_J_per_K_mol_atoms": {"50 K": 4.4, "100 K": 13.4, "200 K": 27.5, "298 K": 36.7, "600 K": 53.7, "1000 K": 66.4}, "isochoric_heat_capacity_J_per_K_mol_atoms": {"50 K": 8.6, "100 K": 17.3, "200 K": 22.5, "298 K": 23.8, "600 K": 24.7, "1000 K": 24.8}, "isochoric_specific_heat_at_298_K_J_per_g_K": 0.241, "mean_on_site_force_constant_N_per_m": {"Ni": 129, "Sb": 134, "Te": 112}, "rms_displacement_along_one_axis_at_298_K_Å": {"Ni": 0.089, "Sb": 0.085, "Te": 0.09}, "rms_displacement_along_one_axis_at_0_K_Å": {"Ni": 0.043, "Sb": 0.036, "Te": 0.037}, "rms_displacement_by_axis_at_298_K_Å": {"Ni": {"c": 0.095, "perpendicular to c": 0.086}, "Sb": {"c": 0.099, "perpendicular to c": 0.076}, "Te": {"c": 0.094, "perpendicular to c": 0.088}}}, "ground_state": {"method": "r²SCAN+rVV10", "program": "dft", "energy_above_hull_meV_per_atom": 0, "magnetic_order": "none"}, "notes_on_the_results": {"notes": ["The zone's boundary is listed only where a wave doubles the cell. The softest mode there has 51% of its kinetic energy on Te, 25% on Sb and 24% on Ni, and moves the atoms mostly perpendicular to c."]}, "run_times": {"this_property": ["r²SCAN+rVV10 single point, 42 runs: from 11 s (10 atoms, 768 k-points) to 5.9 min (20 atoms, 1,200 k-points) on 16 vCPUs (AMD EPYC), summing to 2.0 h.", "phonopy, phonon spectrum and thermal properties from given force constants (10 atoms): 2 s on 4 vCPUs (Intel Xeon).", "phonopy, phonon density of states from given force constants (10 atoms): 2 s on 4 vCPUs (Intel Xeon).", "phonopy, phonon dispersion from given force constants (10 atoms): 1 s on 4 vCPUs (Intel Xeon).", "Together these used 33 vCPU-hours."]}}